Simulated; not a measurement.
{"formula": "Ag2AuIn", "space_group": "I-4m2", "property": "plasma frequency and Fermi velocity", "method": {"name": "r²SCAN", "program": "The DFT code and BoltzTraP2 26.3.1", "known_error": "In our tests on 28 metals, its plasma frequencies missed the measured ones by 13% in the median and were mostly too high, most of all in the magnets Fe and FeSn, at 1.7 and 2.6 times the measured."}, "notes": ["BoltzTraP2 interpolated the bands from 288 irreducible k-points. The sums over the Fermi surface are at 300 K, without spin–orbit coupling. The plasma frequency is Drude's, unscreened. All electrons are taken to have one mean free path λ, which isn't calculated. Correlations that make electrons heavier are left out."], "structure": {"cell": {"a": 4.292, "c": 7.965}, "sites": [["Ag", "2a", 0, 0, 0], ["Ag", "2c", 0, 0.5, 0.25], ["Au", "2b", 0, 0, 0.5], ["In", "2d", 0, 0.5, 0.75]], "relaxed_in": "r²SCAN", "starting_structure": "a calculated one from the Alexandria database"}, "values": {"plasma_frequency_eV": 8.7, "rms_fermi_velocity_1e5_m_per_s": 14.1, "resistivity_times_mean_free_path_1e-16_ohm_m2": 9.26, "lowest_plasma_frequency_eV": 8.43, "highest_plasma_frequency_eV": 9.21, "resistivity_times_mean_free_path_along_best_axis_1e-16_ohm_m2": 8.28, "resistivity_times_mean_free_path_along_worst_axis_1e-16_ohm_m2": 9.84}, "ground_state": {"method": "r²SCAN", "program": "dft", "energy_above_hull_meV_per_atom": 28, "magnetic_order": "none"}, "notes_on_the_results": {"notes": ["The plasma frequency is 8.43 eV in the ab plane and 9.21 along c, with a root mean square of 8.70. On their own k-mesh, these sums have 0.27 states per eV and atom at the Fermi level.", "The resistivity times λ is 9.84 × 10⁻¹⁶ Ω m² in the ab plane and 8.28 along c, with a harmonic mean of 9.26."]}, "run_times": {"this_property": ["r²SCAN single point with band energies, 3 runs (4 atoms, 600 k-points): from 20 s (bands at 100 k-points) to 33 s (bands at 288 k-points) on 4 vCPUs (Intel Xeon), summing to 84 s.", "BoltzTraP2, band interpolation and Boltzmann transport, 2 runs (4 atoms, 3 bands): 9 s (100 irreducible k-points) and 9 s (288 irreducible k-points) on 4 vCPUs (AMD EPYC).", "Together these used 6.8 vCPU-minutes."]}}